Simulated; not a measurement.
{"formula": "Ca2BN2Cl", "space_group": "Pnma", "property": "Seebeck coefficient against doping and temperature", "of": {"carriers": "holes"}, "method": {"name": "Boltzmann equation at a constant relaxation time, on HSE06's bands with spin–orbit coupling, as our own script fitted them to its levels and r²SCAN's", "program": "The DFT code and BoltzTraP2 26.3.1", "known_error": "In our only tests with gaps over 1 eV in r²SCAN, on three oxides and TiCoSb, whose gaps reach 2.2 eV, it fell short of all 14 measured coefficients, typically by a third. Our checks add no k-points between the lines that a note describes, so a value can occasionally be off by several times what they show, above all where many bands cross near an edge, as in a supercell."}, "notes": ["Each mass is that of one parabolic band with as many holes and the same conductivity or Seebeck coefficient.", "The values without an axis are for grains of all orientations side by side.", "While one sign of carrier conducts, the coefficient depends on how the relaxation time changes with energy, and not on its length. The second set of values has scattering in proportion to the density of states, which in doped crystals missed measurements by more, nearly always falling short, and sometimes had the wrong sign.", "Doping only moves the Fermi level in the static crystal's bands, which is crude at 10²¹ per cm³. Phonon drag and polarons are left out, and whether the crystal can be so doped or so heated isn't calculated.", "The remaining notes are on the crystal's structure and ground state.", "The gap in r²SCAN is typically 20 to 30% too narrow, by our tests."], "caution": "Some of these results are doubtful; see the notes after them.", "values": {"net_doping_per_cm3": [1e+18, 1e+19, 1e+20, 1e+21], "seebeck_coefficient_microvolt_per_K": {"300 K": [712, 514, 318, 139], "600 K": [787, 588, 390, 195], "900 K": [825, 627, 428, 231]}, "seebeck_coefficient_with_scattering_by_density_of_states_microvolt_per_K": {"300 K": [637, 439, 245, 82], "600 K": [735, 537, 340, 150], "900 K": [788, 590, 392, 198]}, "seebeck_coefficient_by_axis_microvolt_per_K": {"a": {"300 K": [712, 514, 318, 139], "600 K": [785, 587, 389, 193], "900 K": [820, 621, 423, 225]}, "b": {"300 K": [718, 520, 324, 138], "600 K": [786, 588, 390, 193], "900 K": [830, 631, 433, 237]}, "c": {"300 K": [707, 509, 314, 137], "600 K": [792, 594, 396, 203], "900 K": [841, 642, 444, 249]}}, "conductivity_over_relaxation_time_1e18_per_ohm_m_s": {"300 K": [0.0099, 0.098, 0.96, 8.2], "600 K": [0.0063, 0.063, 0.62, 5.6], "900 K": [0.0045, 0.045, 0.44, 4.1]}, "conductivity_over_relaxation_time_by_axis_1e18_per_ohm_m_s": {"a": {"300 K": [0.02, 0.2, 2.0, 17], "600 K": [0.013, 0.13, 1.3, 11], "900 K": [0.0089, 0.089, 0.88, 8.2]}, "b": {"300 K": [0.0044, 0.044, 0.43, 3.8], "600 K": [0.0028, 0.028, 0.28, 2.5], "900 K": [0.002, 0.02, 0.2, 1.9]}, "c": {"300 K": [0.0052, 0.052, 0.51, 4.2], "600 K": [0.0033, 0.033, 0.33, 3.0], "900 K": [0.0025, 0.025, 0.25, 2.3]}}, "fermi_level_below_the_valence_band_top_eV": {"300 K": [-0.15, -0.09, -0.03, 0.05], "600 K": [-0.37, -0.25, -0.13, 0.0], "900 K": [-0.61, -0.43, -0.25, -0.06]}, "conductivity_mass_in_electron_masses": {"300 K": [2.9, 2.9, 2.9, 3.4], "600 K": [4.5, 4.5, 4.5, 5.0], "900 K": [6.3, 6.3, 6.3, 6.8]}, "seebeck_mass_in_electron_masses": {"300 K": [5.4, 5.4, 5.5, 5.5], "600 K": [4.8, 4.8, 4.8, 4.6], "900 K": [4.3, 4.3, 4.3, 4.2]}, "highest_power_factor_over_relaxation_time_1e10_W_per_m_K2_s": {"300 K": 16, "600 K": 21, "900 K": 22}, "doping_at_that_power_factor_per_cm3": {"300 K": 7e+20, "600 K": 1e+21, "900 K": 1e+21}, "seebeck_coefficient_at_that_power_factor_microvolt_per_K": {"300 K": 167, "600 K": 195, "900 K": 231}, "gap_of_these_bands_eV": 4.56}, "structure": {"cell": {"a": 11.639, "b": 3.889, "c": 8.989}, "sites": [["Ca", "4c", 0.0898, 0.25, 0.1091], ["Ca", "4c", 0.17, 0.25, 0.5502], ["B", "4c", 0.3346, 0.25, 0.3185], ["N", "4c", 0.2871, 0.25, 0.1837], ["N", "4c", 0.3775, 0.25, 0.4575], ["Cl", "4c", 0.4387, 0.25, 0.8471]], "relaxed_in": "r²SCAN", "starting_structure": "a measured one from the Crystallography Open Database"}, "ground_state": {"method": "r²SCAN", "program": "dft", "energy_above_hull_meV_per_atom": 0, "magnetic_order": "none"}, "notes_on_the_results": {"notes": ["The bands are r²SCAN's, corrected by a fit to HSE06's own levels at 38 k-points. Near the edges the fit misses a point that is left out of it by about 3 meV, on average.", "The bands have a gap of 4.56 eV, against a gap of 3.89 eV in r²SCAN with spin–orbit coupling.", "Within 0.3 eV of their top, the valence bands have maxima at the zone-boundary point k = (0, 0.5, 0.5) (one valley, shared by 2 bands), at Γ (one valley, 0.04 eV lower), at a point near k = (0, 0.17, 0) (2 valleys, 0.12 eV lower), at the zone-boundary point k = (0.5, 0, 0.5) (one valley, 0.20 eV lower) and further off at other points. Here k is in the reciprocal axes of the conventional cell. Valleys with a barrier of under 15 meV between them count as one. Where two bands cross, the interpolation can make the crossing look like a valley.", "The sums count the calculated bands' states within 1.2 eV of the band edges, with BoltzTraP2's limit on the Fermi function's argument (fd._FD_XMAX) set to 60. For the second set, our script finds the mean squared velocity at each energy in bins of 0.005 meV, on up to eight randomly shifted k-meshes.", "BoltzTraP2 interpolated the bands from 326 k-points that symmetry leaves distinct, and misses further points near the edges by about 1 meV. The crystal's lattice planes lie up to 11.6 Å apart, so each k-point near a band edge was put on a line of 12 across the zone, at right angles to those planes. As a check, the sums were repeated with lines of half as many, and with a Fourier series that is smoother from one line to the next, each time with other random shifts. That changes the given tables of Seebeck coefficients and conductivities by 4% or less, with a coefficient's size taken as at least 86 μV/K and at most 500.", "The highest power factor is sought among the dopings of 10¹⁷ to 10²¹ per cm³ that give the coefficient the carriers' own sign, and leave the Fermi level within 0.5 eV of the gap. At 600 and 900 K it is still rising at one of those limits."]}, "run_times": {"this_property": ["r²SCAN+SOC single point with band energies, 6 runs (24 atoms, 24 k-points): from 18 s (bands at 14 k-points) to 75 s (bands at 28 k-points) on 16 vCPUs, summing to 5.2 min.", "Gaussian-process model of a hybrid's correction to the bands, 3 runs: 1 to 2 s each on 4 vCPUs (AMD EPYC), summing to 4 s.", "HSE06+SOC single point with band energies, 3 runs (24 atoms, 12 k-points, light settings): from 80 s (bands at 12 k-points) to 4.3 min (bands at 9 k-points) on 32 vCPUs, summing to 8.2 min.", "r²SCAN+SOC single point with band energies, 3 runs (24 atoms, 24 k-points): from 2.3 min (bands at 68 k-points) to 8.5 min (bands at 69 k-points) on 16 vCPUs (Intel Xeon), summing to 13 min.", "BoltzTraP2, band interpolation and Boltzmann transport, 3 runs (24 atoms, 12 bands): from 12 s (190 irreducible k-points) to 15 s (326 irreducible k-points) on 4 vCPUs (AMD EPYC), summing to 41 s.", "BoltzTraP2, band interpolation and search for valleys (24 atoms, 12 bands, 127 irreducible k-points): 2 s on 4 vCPUs (AMD EPYC).", "Together these used 9.3 vCPU-hours."]}}